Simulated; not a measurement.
{"formula": "Cs2KZnF6", "space_group": "Fm-3m", "property": "orbital make-up of the electronic states", "method": {"name": "r²SCAN, with Löwdin's projections of the states", "program": "our DFT code", "known_error": "In our tests on 61 crystals, our DFT code and VASP agreed within 0.05 eV on a centre and 1 point on a share nine times in ten, but another choice of orbitals often changes a share by 10 to 60% of itself, and typically moves a centre by 0.1 eV, or by 0.3 for an early metal's d and 0.7 for a metal's p."}, "notes": ["Our DFT code projects the states on free atoms' orbitals, made orthogonal by Löwdin's method, and our own script averages over energy, so counts and shares are approximate.", "A shell's centre is the mean energy of the middle 80% of its filled states, over all its element's atoms, and its marks are the means around their 10% and 90% points. Its count includes its share of the bonds, so a formally empty shell has one too.", "What a shell has below the lowest energy that is counted, as in the 2s bands of N, O and F, is left out, so its count can be short.", "In our tests against measurement (in arXiv:1505.05245 and arXiv:2007.11150), r²SCAN put the d states of Zn and Cd 1.6 to 3.2 eV too high.", "Energies are from the Fermi level, and states are counted down to −12 eV, or −17 for Cs 5p, K 3p and Zn 3d. A shell may have gaps between its marks, so its centre is a mean and needn't be a level. Weight in a distant band can pull a mark far out, and the centre too.", "Densities of states are of both spins, and are converged to about 5%, except beside narrow peaks and in dips. Those at the Fermi level are averaged over about 0.1 eV, so beside a steep edge they take in its tail.", "The empty d shells of Cs and K aren't projected on, though those of Ca, Sr and Ba are. So the other atoms' figures take in part of that weight, and can read up to about a fifth higher than they would beside one of those three.", "The rest of the states lies in shells that aren't named, such as most elements' outer s, or in no orbital, as between the atoms. Most metals' empty p shells aren't projected on, so their neighbours' counts and shares take in part of that weight.", "These states are calculated without spin–orbit coupling, which would split Cs 5p.", "The remaining notes are on the crystal's structure and ground state.", "Without a U, r²SCAN can turn an insulating oxide or halide with moments into a metal.", "r²SCAN can give a metal moments that are too large, or that the real one lacks, and can choose the wrong order."], "caution": "The crystal's structure or ground state is in some doubt; see the notes after the results.", "structure": {"cell": {"a": 9.001}, "sites": [["Cs", "8c", 0.25, 0.25, 0.25], ["K", "4a", 0, 0, 0], ["Zn", "4b", 0.5, 0.5, 0.5], ["F", "24e", 0.2836, 0, 0]], "relaxed_in": "r²SCAN", "starting_structure": "a calculated one from the Alexandria database"}, "values": {"filled_shells": {"Cs 5p": {"electrons_per_atom": 5.9, "centre_eV": -5.12, "lower_mark_eV": -5.5, "upper_mark_eV": -4.0}, "K 3p": {"electrons_per_atom": 6.0, "centre_eV": -10.3, "lower_mark_eV": -10.3, "upper_mark_eV": -10.3}, "Zn 3d": {"electrons_per_atom": 9.7, "centre_eV": -4.58, "lower_mark_eV": -5.5, "upper_mark_eV": -1.9}, "F 2p": {"electrons_per_atom": 5.7, "centre_eV": -1.68, "lower_mark_eV": -3.9, "upper_mark_eV": -0.9}}, "states_at_the_fermi_level_per_eV_per_atom": 0.82, "mean_states_per_eV_per_atom_in_ranges_from_the_fermi_level": {"−1.5 to 0 eV": 1.39, "−0.3 to 0 eV": 0.34, "0 to 0.3 eV": 0.33, "0 to 1.5 eV": 0.066}, "shares_at_the_fermi_level_percent": {"F 2p": 73, "Zn 3d": 25, "the rest": 2}, "states_at_the_fermi_level_per_eV_per_atom_of_its_element": {"Zn 3d": 2.05, "F 2p": 0.99}}, "ground_state": {"method": "r²SCAN", "program": "our DFT code", "energy_above_hull_meV_per_atom": 0, "magnetic_order": "ferromagnetic", "kind_of_order_is_decided_in_this_method": false}, "notes_on_the_results": {"notes": ["Within 1.5 eV of the Fermi level the density of states, per eV and atom and averaged over about 0.1 eV, is highest (3.73) at −1.45 eV. It stays above half of that from −1.63 to −0.93 eV, which reaches beyond those 1.5 eV. Within 1.5 eV of the Fermi level it is lowest (0.000) at the upper end of that range.", "The remaining notes are on the crystal's structure and ground state.", "The magnetic order is undecided, since the lowest states are too close to rank with confidence.", "The Zn ions lie on a symmetry axis and, by a rough count from the net moment, may have their d level partly filled. Uniform strains that split it led to no clearly lower state, but no run started from a Jahn–Teller distortion that alternates from ion to ion. So r²SCAN could have missed a gap that needs such a distortion, or an order of the orbitals or charges."]}, "run_times": {"this_property": ["Our DFT code, r²SCAN single point with density of states (10 atoms, 7×7×7 k-mesh, 13×13×13 k-mesh for the density of states, spin-polarised): 11 s on 16 vCPUs (AMD EPYC)."]}}